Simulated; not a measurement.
{"molecule": "SiCl3(OSiH3)", "what": "The cross section and rate for the ionisation of trichloro(siloxy)silane by electrons, with its polarisability, in the gas", "formula": "H3Cl3OSi2", "ligands": {"OSiH3": "siloxo"}, "about": "Each species is calculated as one molecule in vacuum, in its lowest form found. Molecules are chosen to fill series, and some have never been made.", "series": ["The ions of MCl3(OSiH3), in the gas", "The ions of Si(OSiH3)X3, in the gas", "The ions of SiCl3X, in the gas", "The ions of SiClₙ(OSiH3), in the gas"], "method": {"structure": "The lowest form found of the neutral, a singlet, from starts that the learned potential OrbMol-v2 proposed. It was relaxed in ωB97X-D3(BJ), in PySCF.", "cross_section": "The binary-encounter-Bethe (BEB) model of Kim and Rudd (Phys. Rev. A 50, 3954), a formula with no fitted constant, on the binding and kinetic energies of Hartree–Fock orbitals from PySCF 2.15.1. Those are in def2-TZVP. The level with the largest share (56%) of the orbital that ωB97X-D3(BJ)'s ion lacks is moved to ωB97M-V's vertical ionisation energy, as is any that lies above that, and the others keep Hartree–Fock's energies, which are often too deep. The rates depend strongly on those levels, so they're rougher than the peak. It's the total over all the ions that a collision gives, but leaves out excitation followed by autoionisation. Orbitals of like energies are listed together. Atoms beyond Ne have that basis uncontracted, and SBKJC core potentials, after Huo and Kim (Chem. Phys. Lett. 319, 576). Ionisation from those cores is left out.", "on_G₀W₀'s_levels": "The same sum, on ωB97X-D3(BJ)'s orbitals in that basis, with their binding energies from PySCF's G₀W₀ (density-fitted, by analytic continuation), and with no level moved. Each estimates a band of the photoelectron spectrum, without spin–orbit coupling, though beyond about 20 eV a real band often breaks up into satellites. Levels that DFT puts deeper than 40 eV only keep DFT's energies, and are marked so. A level's make-up is Löwdin's, in the free atoms' orbitals.", "dipole_and_polarisability": "ωB97M-V without its VV10 term, in PySCF, with all electrons in x2c-TZVPPall and diffuse functions. The polarisability is the electronic part alone, from the dipole in small static fields."}, "checks_against_measurements": ["On 13 measured peak cross sections of main-group molecules (etchants, CO2 and halides of Si, Ga, Ge and Sn), BEB on Hartree–Fock's levels is off by a mean of 1.54 Å² (20.6%), and it misses the limits that were set beforehand (20% in values, 50% in their differences, and 85% of those with the right sign). Its mean signed error is -9.8%, and its largest is 3.71 Å². Its differences between related molecules are 38% off, and 10 of the 11 that are clearly not zero have the right sign. On those 13, BEB on G₀W₀'s levels is off by 22.7%, and misses the limits too. On 7 more (alcohols, oxides of nitrogen and C2H2), which are too few to judge, the two are off by 12.5% and 20.6%, or 16.1% and 19.5% with a rough value for SiMe4.", "The rates, and the cross sections away from the peak, aren't checked.", "On 240 measured photoelectron bands up to 20 eV, of 50 small closed-shell molecules with no metal (matched in order), G₀W₀ is off by a mean of 0.24 eV (1.6%) and at most 1.0 eV, which passes the limit of 3% that was set beforehand. On 58 measured first bands of closed shells, many with heavy atoms, G₀W₀ is off by a mean of 0.15 eV (1.3%) and at most 0.5 eV, which passes the limit of 3% that was set beforehand. Radicals' aren't checked.", "On 16 measured polarisabilities (of hydrides, halides, three metallocenes and OsO4), ωB97M-V is off by a mean of 0.31 Å³ (3.6%), which passes the limit of 6% that was set beforehand, as do its trends. It had no case like this one, so this counts as unchecked."], "vertical_ionisation_energy_eV": {"ωB97M-V": 11.65, "PBE0-D3(BJ)": 11.09, "r²SCAN-D4": 10.71, "B2GP-PLYP-D3(BJ)": 11.58, "CCSD(T)": 11.84}, "Hartree–Fock_orbitals_[binding_eV,kinetic_eV,electrons]": [[12.6, 25.0, 2], [12.9, 27.6, 4, "moved to the ionisation energy"], [13.2, 22.8, 4], [13.8, 23.2, 6], [15.2, 28.7, 4], [17.0, 38.3, 2], [17.1, 32.6, 4], [18.8, 20.8, 2], [22.0, 33.4, 2], [30.2, 14.9, 4], [31.3, 13.9, 2], [37.5, 70.0, 2], [560.3, 794.3, 2]], "BEB_cross_section_Å²": {"12 eV": 0.0664, "15 eV": 1.41, "20 eV": 5.19, "30 eV": 10.7, "50 eV": 15.3, "70 eV": 16.2, "100 eV": 15.7, "200 eV": 12.3, "500 eV": 7.14, "1000 eV": 4.3}, "its_peak": {"eV": 74, "Å²": 16.2}, "BEB_rate_coefficient_for_Maxwellian_electrons_m³_per_s": {"kT = 2 eV": {"value": 1.9e-16, "with_the_methods'_highest_and_lowest_ionisation_energies": [1.8e-16, 2.6e-16]}, "kT = 3 eV": {"value": 2.1e-15, "with_the_methods'_highest_and_lowest_ionisation_energies": [2.1e-15, 2.6e-15]}, "kT = 5 eV": {"value": 1.7e-14, "with_the_methods'_highest_and_lowest_ionisation_energies": [1.7e-14, 1.9e-14]}, "kT = 10 eV": {"value": 1e-13, "with_the_methods'_highest_and_lowest_ionisation_energies": [1e-13, 1.1e-13]}}, "on_G₀W₀'s_levels": {"G₀W₀_levels_[binding_eV,kinetic_eV,electrons,make-up]": [[12.0, 25.6, 2, "98% Cl 3p"], [12.1, 32.1, 4, "62% Cl 3p, 20% O 2p"], [12.6, 24.1, 4, "43% Cl 3p, 32% H 1s"], [13.1, 23.5, 6, "90% Cl 3p"], [14.2, 30.3, 4, "46% Cl 3p, 26% O 2p"], [15.6, 31.3, 4, "37% Cl 3p, 34% O 2p"], [16.0, 32.0, 2, "30% O 2p, 26% Cl 3p"], [17.6, 19.7, 2, "35% Cl 3p, 24% Si 3s"], [20.1, 30.6, 2, "47% O 2p, 28% Si 3s"], [25.6, 15.0, 4, "84% Cl 3s"], [26.5, 14.6, 2, "74% Cl 3s"], [31.8, 69.4, 2, "73% O 2s"], [523.8, 793.8, 2, "100% O 1s", "DFT's"]], "BEB_cross_section_Å²": {"12 eV": 0.00147, "15 eV": 1.76, "20 eV": 6.04, "30 eV": 12.1, "50 eV": 16.9, "70 eV": 17.8, "100 eV": 17.1, "200 eV": 13.3, "500 eV": 7.68, "1000 eV": 4.61}, "its_peak": {"eV": 72, "Å²": 17.8}, "BEB_rate_coefficient_for_Maxwellian_electrons_m³_per_s": {"kT = 2 eV": 2.2e-16, "kT = 3 eV": 2.5e-15, "kT = 5 eV": 2e-14, "kT = 10 eV": 1.2e-13}, "agreement": "Its first level, at 11.98 eV, is 3% above ωB97M-V's vertical ionisation energy without its spin–orbit shift. Its peak is 10% above that on Hartree–Fock's levels, and its rate at kT = 3 eV is 17% above theirs."}, "in_ωB97M-V": {"dipole_moment_D": 1.38, "mean_polarisability_Å³": 13.5}, "atoms_in_ωB97X-D3(BJ)_Å": "Si 0.000 0.000 0.000; Cl 1.562 -0.218 -1.272; Cl -0.122 1.949 0.535; Cl 0.311 -1.128 1.644; Si -2.268 -0.169 -2.060; O -1.359 -0.465 -0.709; H -2.651 1.260 -2.084; H -3.467 -1.027 -1.976; H -1.473 -0.501 -3.263", "run_times": ["ωB97X-D3(BJ) relaxations of a neutral species, with its vibrations, and its single points in four functionals and with spin–orbit coupling, and its ions at that structure, its Hartree–Fock orbitals and its dipole in small fields, in PySCF (9 atoms): 637 s on 8 vCPUs (AMD EPYC).", "ωB97X-D3(BJ) single points of a neutral and its cation, with the neutral's Hartree–Fock orbitals and G0W0 levels, in PySCF (9 atoms): 68 s on 4 vCPUs (AMD EPYC)."]}